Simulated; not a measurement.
{"formula": "Mo3Rh2N", "space_group": "P4_132", "property": "electric field gradients and quadrupole couplings", "method": {"name": "r²SCAN", "program": "dft", "known_error": "In our tests on 74 crystals, 83 quadrupole couplings of various elements lay typically 10% from the measured ones, and within 25% four times in five, though small ones can be far off."}, "notes": ["The gradients are for atoms at rest. Vzz is the tensor's principal value of largest size. A coupling is the size of eQVzz/h, for the isotope's tabulated quadrupole moment Q (Stone, IAEA, INDC(NDS)-0833, 2021)."], "caution": "Some of these results are doubtful; see the notes after them.", "structure": {"cell": {"a": 6.785}, "sites": [["Mo", "12d", 0.125, 0.202, 0.452], ["Rh", "8c", 0.0601, 0.0601, 0.0601], ["N", "4a", 0.375, 0.375, 0.375]], "relaxed_in": "r²SCAN", "starting_structure": "a calculated one from the Alexandria database"}, "values": {"sites": {"Mo": {"Vzz_1e21_V_per_m2": 3.8, "asymmetry": 0.86, "isotope": "95Mo", "quadrupole_coupling_size_MHz": 2.02, "highest_NQR_line_MHz": 0.547}, "Rh": {"Vzz_1e21_V_per_m2": 0.46, "asymmetry": 0.0}, "N": {"Vzz_1e21_V_per_m2": 0.49, "asymmetry": 0.0, "Vzz_axis": "along ⟨111⟩", "isotope": "14N", "quadrupole_coupling_size_MHz": 0.242, "highest_NQR_line_MHz": 0.181}}}, "ground_state": {"method": "r²SCAN", "program": "dft", "energy_above_hull_meV_per_atom": 25, "magnetic_order": "none"}, "notes_on_the_results": {"notes": ["Among the atoms of N, Vzz lies along 4 different directions.", "By Löwdin's projections, N's p orbital along the axis of Vzz holds 1.37 electrons, and the two across it 1.37 each on average. These counts move charge from anions to cations, so they compare only between sites with like neighbours, and to about 0.03 electron. In our tests an imbalance of under 0.2 electron followed the gradient poorly.", "At Mo and Rh, a coarser mesh of k-points may change the gradient by up to a quarter, or by 0.04 × 10²¹ V/m² where it is small.", "Where the asymmetry is near 1, Vzz's sign and axis say little."]}, "run_times": {"this_property": ["r²SCAN single point with electric field gradients, 2 runs (24 atoms): 21 s (500 k-points) and 44 s (686 k-points) on 16 vCPUs (Intel Xeon).", "r²SCAN single point (24 atoms, 500 k-points): 46 s on 16 vCPUs (Intel Xeon).", "Together these used 30 vCPU-minutes."]}}